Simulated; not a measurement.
{"formula": "CaRu2Sb2", "space_group": "I4/mmm", "property": "electric field gradients and quadrupole couplings", "method": {"name": "r²SCAN", "program": "dft", "known_error": "In our tests on 74 crystals, 83 quadrupole couplings of various elements lay typically 10% from the measured ones, and within 25% four times in five, though small ones can be far off."}, "notes": ["The gradients are for atoms at rest. Vzz is the tensor's principal value of largest size. A coupling is the size of eQVzz/h, for the isotope's tabulated quadrupole moment Q (Stone, IAEA, INDC(NDS)-0833, 2021).", "Spin–orbit coupling is left out, which can move the gradients at and beside Sb. In our tests it moved some heavy elements' by next to nothing, and Bi's in Bi₂Se₃ by over half."], "caution": "Some of these results are doubtful; see the notes after them.", "values": {"sites": {"Ca": {"Vzz_1e21_V_per_m2": -1.88, "asymmetry": 0.0, "isotope": "43Ca", "quadrupole_coupling_size_MHz": 1.86, "highest_NQR_line_MHz": 0.398}, "Ru": {"Vzz_1e21_V_per_m2": 0.25, "asymmetry": 0.0, "isotope": "101Ru", "quadrupole_coupling_size_MHz": 2.77, "highest_NQR_line_MHz": 0.83}, "Sb": {"Vzz_1e21_V_per_m2": 14.9, "asymmetry": 0.0, "Vzz_axis": "along c", "isotope": "121Sb", "quadrupole_coupling_size_MHz": 195, "highest_NQR_line_MHz": 58.6}}}, "structure": {"cell": {"a": 4.422, "c": 11.102}, "sites": [["Ca", "2a", 0, 0, 0], ["Ru", "4d", 0, 0.5, 0.25], ["Sb", "4e", 0, 0, 0.3668]], "relaxed_in": "r²SCAN", "starting_structure": "a calculated one from the Alexandria database"}, "ground_state": {"method": "r²SCAN", "program": "dft", "energy_above_hull_meV_per_atom": 80, "magnetic_order": "none"}, "notes_on_the_results": {"notes": ["By Löwdin's projections, Sb's p orbital along the axis of Vzz holds 1.05 electrons, and the two across it 1.19 each on average. These counts move charge from anions to cations, so they compare only between sites with like neighbours, and to about 0.03 electron. In our tests an imbalance of under 0.2 electron followed the gradient poorly.", "At Ca and Ru, a coarser mesh of k-points may change the gradient by up to a quarter, or by 0.04 × 10²¹ V/m² where it is small."]}, "run_times": {"this_property": ["r²SCAN single point with electric field gradients (5 atoms, 4,000 k-points): 11 s on 16 vCPUs (AMD EPYC).", "r²SCAN single point with electric field gradients (5 atoms, 1,600 k-points): 12 s on 4 vCPUs (AMD EPYC).", "r²SCAN single point (5 atoms, 864 k-points): 14 s on 4 vCPUs (AMD EPYC).", "Together these used 4.7 vCPU-minutes."]}}